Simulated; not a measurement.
{"formula": "CaGa2As2", "space_group": "R-3m", "property": "Seebeck coefficient against doping and temperature", "of": {"carriers": "holes"}, "method": {"name": "Boltzmann equation at a constant relaxation time, on r²SCAN's bands with spin–orbit coupling", "program": "The DFT code and BoltzTraP2 26.3.1", "known_error": "In our tests on 18 doped crystals with gaps under 1 eV in r²SCAN, it missed 76 measured coefficients by 24 μV/K in the median, and nine in ten by under 100. Our checks add no k-points between the lines that a note describes, so a value can occasionally be off by several times what they show, above all where many bands cross near an edge, as in a supercell."}, "notes": ["Each mass is that of one parabolic band with as many holes and the same conductivity or Seebeck coefficient. Those are of the holes alone, and count the undoped crystal's own among them.", "The values without an axis are for grains of all orientations side by side.", "While one sign of carrier conducts, the coefficient depends on how the relaxation time changes with energy, and not on its length. The second set of values has scattering in proportion to the density of states, which in doped crystals missed measurements by more, nearly always falling short, and sometimes had the wrong sign.", "Doping only moves the Fermi level in the static crystal's bands, which is crude at 10²¹ per cm³. Phonon drag and polarons are left out, and whether the crystal can be so doped or so heated isn't calculated."], "caution": "Some of these results are doubtful; see the notes after them.", "structure": {"cell": {"a": 3.987, "c": 24.966}, "sites": [["Ca", "3a", 0, 0, 0], ["Ga", "6c", 0, 0, 0.4513], ["As", "6c", 0, 0, 0.2564]], "relaxed_in": "r²SCAN", "starting_structure": "a calculated one from the Materials Project"}, "values": {"net_doping_per_cm3": [1e+18, 1e+19, 1e+20, 1e+21], "seebeck_coefficient_microvolt_per_K": {"300 K": [239, 97, 33, null], "600 K": [76, 158, 66, null], "900 K": [9, 99, 96, null]}, "seebeck_coefficient_with_scattering_by_density_of_states_microvolt_per_K": {"300 K": [183, null, 7, null], "600 K": [160, null, 17, null], "900 K": [120, 110, 32, null]}, "seebeck_coefficient_by_axis_microvolt_per_K": {"a": {"300 K": [null, 113, 39, null], "600 K": [null, 158, 77, null], "900 K": [-132, 11, 109, null]}, "c": {"300 K": [null, null, 30, null], "600 K": [156, 157, 60, null], "900 K": [112, 147, 88, null]}}, "conductivity_over_relaxation_time_1e18_per_ohm_m_s": {"300 K": [0.27, 2.1, 12, null], "600 K": [0.73, 1.9, 12, null], "900 K": [2.1, 2.6, 11, null]}, "conductivity_over_relaxation_time_by_axis_1e18_per_ohm_m_s": {"a": {"300 K": [null, 0.76, 6.2, null], "600 K": [0.38, 0.78, 6.1, null], "900 K": [1.3, 1.4, 5.9, null]}, "c": {"300 K": [null, 4.6, 24, null], "600 K": [1.4, 4.1, 23, null], "900 K": [3.6, 5.0, 22, null]}}, "undoped_seebeck_coefficient_microvolt_per_K": {"300 K": 104, "600 K": 23, "900 K": -5}, "undoped_seebeck_coefficient_with_scattering_by_density_of_states_microvolt_per_K": {"300 K": 293, "600 K": 160, "900 K": 120}, "undoped_seebeck_coefficient_by_axis_microvolt_per_K": {"a": {"300 K": null, "600 K": -139, "900 K": -148}, "c": {"300 K": null, "600 K": 126, "900 K": 105}}, "undoped_conductivity_over_relaxation_time_1e18_per_ohm_m_s": {"300 K": null, "600 K": 0.68, "900 K": 2.1}, "undoped_conductivity_over_relaxation_time_by_axis_1e18_per_ohm_m_s": {"a": {"300 K": 0.026, "600 K": 0.39, "900 K": 1.4}, "c": {"300 K": null, "600 K": 1.2, "900 K": 3.5}}, "undoped_carriers_of_each_sign_per_cm3": {"300 K": 1.3e+17, "600 K": 2.2e+18, "900 K": 8.2e+18}, "fermi_level_below_the_valence_band_top_eV": {"300 K": [0.0, 0.09, 0.33, null], "600 K": [-0.02, 0.06, 0.32, null], "900 K": [0.0, 0.04, 0.3, null]}, "conductivity_mass_in_electron_masses": {"300 K": [0.11, 0.14, 0.24, null], "600 K": [0.14, 0.16, 0.24, null], "900 K": [0.18, 0.19, 0.25, null]}, "seebeck_mass_in_electron_masses": {"300 K": [0.14, 0.16, 0.24, null], "600 K": [0.17, 0.18, 0.24, null], "900 K": [0.19, 0.2, 0.25, null]}, "highest_power_factor_over_relaxation_time_1e10_W_per_m_K2_s": {"300 K": 2.1, "600 K": 5.6, "900 K": 10}, "doping_at_that_power_factor_per_cm3": {"300 K": 5e+18, "600 K": 3e+19, "900 K": 1e+20}, "seebeck_coefficient_at_that_power_factor_microvolt_per_K": {"300 K": 136, "600 K": 111, "900 K": 97}, "with_a_coefficient_of_at_least_100_microvolt_per_K": {"highest_power_factor_over_relaxation_time_1e10_W_per_m_K2_s": {"900 K": 10}, "doping_at_that_power_factor_per_cm3": {"900 K": 9e+19}, "seebeck_coefficient_at_that_power_factor_microvolt_per_K": {"900 K": 100}}, "gap_of_these_bands_eV": 0.17}, "ground_state": {"method": "r²SCAN", "program": "dft", "energy_above_hull_meV_per_atom": 0, "magnetic_order": "none"}, "notes_on_the_results": {"notes": ["The undoped crystal's own electrons and holes change the coefficient by 10 μV/K or more up to 10¹⁹ per cm³ at 600 K and up to 10¹⁹ at 900 K, and the second set's often at heavier doping and lower temperature too. Those values hang on the gap, and on giving electrons and holes the same relaxation time. r²SCAN usually makes a gap too narrow. HSE06 gives these bands a gap of 0.38 eV.", "The bands have a gap of 0.17 eV, against a gap of 0.18 eV without spin–orbit coupling.", "Within 0.3 eV of their top, the valence bands have maxima at the zone-boundary point k = (0, 0, 1.5) (one valley). Here k is in the reciprocal axes of the conventional cell. Valleys with a barrier of under 15 meV between them count as one. Where two bands cross, the interpolation can make the crossing look like a valley.", "The sums count the calculated bands' states within 1.2 eV of the band edges, with BoltzTraP2's limit on the Fermi function's argument (fd._FD_XMAX) set to 60. For the second set, our script finds the mean squared velocity at each energy in bins of 0.005 meV, on up to eight randomly shifted k-meshes.", "BoltzTraP2 interpolated the bands from 1,065 k-points that symmetry leaves distinct, and misses further points near the edges by about 1 meV. The crystal's lattice planes lie up to 8.3 Å apart, so each k-point near a band edge was put on a line of 16 across the zone, at right angles to those planes. As a check, the sums were repeated with lines of half as many, and with a Fourier series that is smoother from one line to the next, and on a coarser mesh of the interpolated bands, each time with other random shifts. That changes the given tables of Seebeck coefficients and conductivities by 5% or less, with a coefficient's size taken as at least 86 μV/K and at most 500. Any that it changes by over 5%, or doesn't give, is null, as is an axis's coefficient wherever its conductivity is. So is any mass or power factor that rests on one, or itself changes by over 10%, or whose best doping isn't settled.", "The undoped values hang on the gap, and the coefficient above all on the assumption that electrons and holes have the same relaxation time. At 900 K the two sets disagree even in its sign, so the bands alone don't settle it.", "A Seebeck coefficient is also null where the Fermi level would lie over 0.5 eV beyond the gap, which wasn't calculated.", "The highest power factor is sought among the dopings of 10¹⁷ to 10²¹ per cm³ that give the coefficient the carriers' own sign, and leave the Fermi level within 0.5 eV of the gap. At 900 K its coefficient is under 100 μV/K in size, so the carriers' own conduction of heat would leave a poor thermoelectric.", "The remaining notes are on the crystal's structure and ground state.", "In r²SCAN, a gap as narrow as this crystal's is often half the real one, or less."]}, "run_times": {"this_property": ["r²SCAN+SOC single point with band energies, 3 runs (5 atoms, 200 k-points): from 8 s (bands at 48 k-points) to 12 s (bands at 99 k-points) on 16 vCPUs (AMD EPYC), summing to 31 s.", "r²SCAN+SOC single point with band energies, 5 runs (5 atoms, 200 k-points): from 16 s (bands at 11 k-points) to 6.7 min (bands at 215 k-points) on 4 vCPUs, summing to 14 min.", "BoltzTraP2, band interpolation and Boltzmann transport, 4 runs (5 atoms, 4 bands): from 23 s to 60 s (both of those: 1,065 irreducible k-points) on 4 vCPUs (Intel Xeon), summing to 2.7 min.", "BoltzTraP2, band interpolation and search for valleys (5 atoms, 4 bands, 209 irreducible k-points): 11 s on 4 vCPUs (AMD EPYC).", "Together these used 75 vCPU-minutes."]}}